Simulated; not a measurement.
{"formula": "C15H11ClO2", "space_group": "P2_1", "property": "band gap", "method": {"name": "HSE06, without phonons or spin–orbit coupling, but for the values that name the coupling", "program": "dft", "known_error": "In our tests on crystals of molecules or rare-gas atoms, HSE06's gap was 2 to 4.6 eV narrower than our G₀W₀'s and 3.8 narrower than one measured band gap, though 0.3 above one edge of absorption."}, "notes": ["HSE06's band edges were sought on its k-mesh, at points where the ground state's bands lie at or near their edges, and where its own levels pointed to a narrower gap. So a place that symmetry doesn't fix is usually taken from those bands, and is only rough.", "Coordinates of k are in the reciprocal axes of the conventional cell."], "values": {"band_gap_eV": 4.91, "gap_type": "indirect, but nearly direct", "valence_top_at": "near k = (0.49, 0.35, 0.09)", "conduction_bottom_at": "zone-boundary point k = (0.5, 0, −0.5)", "least_direct_gap_eV": 4.93, "least_direct_gap_at": "zone-boundary point k = (0.5, 0, −0.5)", "band_gap_with_spin_orbit_eV": 4.91}, "structure": {"cell": {"a": 5.333, "b": 7.712, "c": 13.953, "beta": 90.93}, "sites": [["C", "2a", 0.022, 0, 0.4296], ["C", "2a", 0.0087, 0.6942, 0.8183], ["C", "2a", 0.0418, 0.0504, 0.252], ["C", "2a", 0.0453, 0.3797, 0.7948], ["C", "2a", 0.0887, 0.4695, 0.1072], ["C", "2a", 0.0823, 0.5776, 0.6521], ["C", "2a", 0.089, 0.5161, 0.4816], ["C", "2a", 0.1243, 0.9557, 0.9513], ["C", "2a", 0.1433, 0.34, 0.1736], ["C", "2a", 0.2172, 0.6824, 0.8793], ["C", "2a", 0.2786, 0.8112, 0.945], ["C", "2a", 0.3019, 0.6735, 0.6429], ["C", "2a", 0.3104, 0.61, 0.475], ["C", "2a", 0.3078, 0.3893, 0.8338], ["C", "2a", 0.4179, 0.6896, 0.5548], ["H", "2a", 0.0037, 0.4577, 0.4184], ["H", "2a", 0.0773, 0.8516, 0.1449], ["H", "2a", 0.0329, 0.27, 0.7458], ["H", "2a", 0.1716, 0.0572, 1.0023], ["H", "2a", 0.1952, 0.9277, 0.4238], ["H", "2a", 0.2131, 0.5799, 0.1019], ["H", "2a", 0.244, 0.0395, 0.2649], ["H", "2a", 0.3077, 0.3524, 0.2198], ["H", "2a", 0.3817, 0.7402, 0.7046], ["H", "2a", 0.4436, 0.7967, 0.9905], ["H", "2a", 0.4117, 0.2643, 0.4523], ["O", "2a", 0.3809, 0.5419, 0.8754], ["O", "2a", 0.4587, 0.2729, 0.8334], ["Cl", "2a", 0.4495, 0.6355, 0.364]], "relaxed_in": "r²SCAN+rVV10", "starting_structure": "a measured one from the Crystallography Open Database"}, "ground_state": {"method": "r²SCAN+rVV10", "program": "dft", "energy_above_hull_meV_per_atom": 203, "band_gap_eV": 4.09, "magnetic_order": "none"}, "notes_on_the_results": {"notes": ["Spin–orbit coupling doesn't change the gap in r²SCAN on this structure, and so is taken not to change HSE06's."]}, "run_times": {"this_property": ["HSE06 single point with band energies (58 atoms, 18 k-points, bands at 8 k-points): 89 s on 32 vCPUs (Intel Xeon).", "r²SCAN single point, 2 runs (58 atoms): 23 s (24 k-points) and 34 s (72 k-points) on 16 vCPUs (Intel Xeon).", "r²SCAN single point with band energies, 3 runs (58 atoms, 24 k-points): from 23 s (bands at 15 k-points) to 37 s (bands at 56 k-points) on 16 vCPUs (Intel Xeon), summing to 84 s.", "r²SCAN+SOC single point with band energies (58 atoms, 24 k-points, with a search for the band edges over many further k-points): 5.1 min on 16 vCPUs (Intel Xeon).", "Together these used 2.8 vCPU-hours.", "Of these, the runs added for a study of the band edges with spin–orbit coupling (methods run: r²SCAN, r²SCAN+SOC) used 2.0 vCPU-hours.", "A calculation may also rest on runs that weren't added for it."]}}